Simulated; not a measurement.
{"material": "amorphous SiO₂/largely crystalline HfO₂ with an oxide layer of 75% Ta and 25% In", "family": "dipole layers between amorphous silica and largely crystalline hafnia", "design": {"dopant": "In", "codopant": "Ta", "share": 75}, "added_cations_1e14_per_cm2": {"In": 1.81, "Ta": 5.44}, "method": "Learned potentials made this structure. NEP89 quenched the two films, and PET-MAD relaxed them, and then, with every mass set to 25 u, melted the middle of the stack at 5000 K, held it at 3200 K for 4.5 ps, cooled it to 1400 K in 9 ps and then to 100 K, and relaxed it. r²SCAN at 500 eV (PAW, Γ point, dipole correction) then relaxed it for up to 12 steps, towards 0.12 eV/Å. Atoms tagged 0 stayed where the potentials put them, and those tagged 2 moved as one body. The undoped stacks' and crystalline oxides' values were calculated beforehand in the DFT code, with the same PAW files. A threshold shift is the vacuum step of a blank, which is the same stack with a layer of HfO₂, less this stack's.", "check_against_measurements": "This method missed its check: for six elements, differences between mean shifts were 0.32 V off, where 0.25 was allowed and predicting no change gives 0.44. That supports a large change's direction, and not its size. The other quantities are unchecked. No measured shift was compared for In.", "limits": "There is no silicon channel, gate metal or fixed charge, and the layer was put at the interface by hand. The potentials have no explicit long-range electrostatics. PET-MAD's energies favour large dipoles more than r²SCAN's do, so it probably exaggerates differences between layers. The slab's free faces can set its gap. The melt's height is fixed by an assumed volume for each oxide, which the added thickness mostly repeats.", "note": "This is one small glass. Its step scatters from glass to glass by 0.6 to 1.2 V, depending on the layer, so only the mean of many is a prediction. A state's shares are as the DFT code divides it among the atoms, and another division would give other shares.", "zero_of_the_shifts": "The blank only adds HfO₂ to HfO₂, which should shift nothing, yet its vacuum step lies 0.26 ± 0.05 V from that of the stack with no layer, for an unknown cause. So the zero of these shifts is unsure by about that much, and those from the blank were mostly more negative than the measured ones. This layer's mean shift is negative from the blank and positive from the stack with no layer, so the calculation doesn't show which way it moves a threshold.", "threshold_shift_of_all_cells_V": {"mean": -0.148, "standard_error": 0.063, "cells": 125, "mean_from_the_stack_with_no_layer": 0.108}, "r2SCAN": {"vacuum_step_hafnia_less_silica_eV": -0.689, "slab_gap_eV": 4.066, "highest_filled_state_shares": {"Si": 0.0, "O": 0.95, "Hf": 0.04, "In": 0.0, "Ta": 0.0}, "lowest_empty_state_shares": {"Si": 0.01, "O": 0.47, "Hf": 0.1, "In": 0.27, "Ta": 0.16}, "threshold_shift_V": 0.068, "largest_force_left_eV_per_angstrom": 0.09, "dopants": {"In": {"effective_coordination_number": 5.43, "oxygen_bond_angstrom": 2.179, "share_of_its_oxygens_on_Si": 0.0, "share_of_its_oxygens_on_Hf": 0.83}, "Ta": {"effective_coordination_number": 4.93, "oxygen_bond_angstrom": 1.935, "share_of_its_oxygens_on_Si": 0.54, "share_of_its_oxygens_on_Hf": 0.36}}, "Si_O_Si_bridges": 40, "oxygens_on_one_Si": 15, "O_O_bonds": 0}, "structure_from_the_learned_potentials": {"cell_angstrom": [10.5, 10.5, 30.0], "elements": "Si O O Si Si O O O O Si O O O Si O Si O Si O O O O Si O Si Si Si Si O O Si O O O Si Si Si Si O O O O Si O O O Si O O O O O O O O Si O O O O O O O O O Si O Si O Si O Si O O O Hf O O Hf O Hf Hf Hf O O Hf Hf O Hf O O O Hf O Hf O O O O O Hf Hf O O Hf O Hf O O O O O O Hf Hf O O Hf O O O O O Hf O Hf O O O Hf O Hf O O O Hf Hf O O Hf O O O O O In O O Ta Ta O Ta O O O O Ta O Ta Ta O O O O O In O O O O", "tags": "01111010111010101101110001110011001101001000010100111111110111100010000121221121212121122221121111212221221111211112212212112222221221121211212111111111111111111111111111", "positions_angstrom": [[6.169, 8.598, 8.682], [8.162, 1.068, 12.814], [9.882, 3.162, 10.013], [8.535, 0.045, 11.614], [8.507, 6.393, 12.227], [3.147, 6.063, 6.923], [3.045, 7.976, 14.385], [7.966, 6.501, 6.179], [5.671, 8.022, 10.15], [7.009, 1.218, 13.975], [2.258, 5.371, 13.996], [3.481, 0.656, 8.342], [5.478, 5.004, 13.716], [1.668, 5.991, 7.613], [4.984, 8.634, 12.634], [1.436, 3.488, 6.314], [0.653, 9.166, 14.096], [0.698, 9.092, 12.478], [7.749, 8.847, 8.873], [10.345, 4.446, 14.956], [5.031, 1.332, 10.34], [1.305, 7.748, 11.747], [9.06, 3.06, 6.659], [9.16, 4.525, 7.304], [2.323, 1.757, 8.53], [10.091, 4.269, 11.204], [4.901, 3.551, 13.343], [0.89, 7.096, 10.309], [2.502, 4.258, 5.3], [5.231, 5.897, 5.523], [8.926, 7.94, 9.5], [9.269, 8.092, 16.165], [0.892, 1.212, 9.052], [1.892, 6.64, 9.092], [6.207, 8.342, 11.664], [2.362, 0.817, 13.156], [6.396, 6.218, 6.666], [2.353, 6.657, 14.972], [6.425, 4.864, 7.604], [9.197, 1.808, 7.693], [6.19, 10.347, 14.291], [5.918, 7.503, 7.522], [6.14, 3.351, 7.027], [2.119, 2.193, 6.978], [5.834, 2.175, 8.096], [2.952, 2.789, 9.661], [3.899, 4.96, 5.95], [0.862, 6.984, 15.538], [10.445, 3.09, 5.719], [4.702, 3.563, 6.278], [3.674, 5.907, 18.919], [9.712, 9.534, 12.027], [0.205, 5.667, 10.637], [4.56, 3.679, 11.731], [8.397, 7.301, 10.886], [3.936, 2.41, 10.923], [8.638, 4.818, 11.814], [8.963, 0.753, 10.188], [7.493, 2.953, 6.144], [3.156, 1.742, 12.131], [7.207, 9.597, 11.518], [10.473, 8.364, 9.74], [1.724, 10.268, 12.11], [9.209, 6.753, 8.51], [0.376, 6.528, 6.692], [5.028, 0.92, 8.761], [6.0, 2.383, 13.486], [9.854, 1.72, 9.175], [5.696, 10.062, 8.261], [9.309, 6.097, 7.062], [1.32, 4.409, 7.673], [6.313, 6.262, 14.198], [7.329, 10.099, 22.882], [7.381, 8.609, 19.229], [2.076, 2.364, 24.647], [5.58, 3.735, 23.172], [3.622, 3.264, 18.833], [0.566, 5.9, 19.041], [3.831, 6.319, 24.275], [0.2, 8.67, 19.093], [2.079, 3.734, 23.174], [3.94, 3.04, 16.56], [9.079, 8.986, 23.175], [9.466, 6.79, 13.42], [5.582, 5.174, 24.698], [7.236, 2.28, 20.605], [0.384, 7.314, 20.589], [7.328, 7.574, 22.69], [0.331, 6.32, 24.275], [0.326, 7.572, 22.69], [9.079, 7.615, 24.648], [4.673, 9.13, 16.452], [2.045, 9.906, 19.16], [5.581, 10.424, 24.698], [2.126, 4.717, 19.513], [3.819, 0.478, 19.008], [5.512, 6.135, 20.688], [9.087, 3.463, 20.871], [2.076, 7.614, 24.65], [7.717, 1.725, 15.35], [2.078, 8.984, 23.176], [7.331, 6.32, 24.274], [3.824, 7.572, 22.691], [1.786, 9.34, 17.124], [0.329, 1.071, 24.272], [0.329, 10.098, 22.884], [0.29, 2.026, 20.547], [2.129, 8.734, 20.904], [5.741, 0.951, 20.65], [0.542, 3.359, 18.994], [0.325, 2.322, 22.688], [9.236, 5.546, 17.174], [5.176, 4.411, 16.969], [9.333, 4.78, 19.04], [7.314, 7.107, 20.587], [9.079, 10.424, 24.698], [3.823, 2.322, 22.689], [5.524, 4.789, 18.962], [0.331, 4.85, 22.885], [2.08, 10.423, 24.699], [2.035, 0.943, 20.68], [5.577, 2.365, 24.644], [2.136, 6.153, 20.982], [3.856, 7.278, 20.627], [2.082, 5.172, 24.7], [3.83, 1.071, 24.273], [9.076, 2.365, 24.644], [3.83, 4.849, 22.885], [5.577, 7.615, 24.646], [9.08, 3.736, 23.172], [8.91, 0.952, 20.578], [7.33, 1.072, 24.271], [3.829, 10.098, 22.885], [0.317, 0.701, 18.86], [2.11, 3.43, 21.062], [5.579, 8.986, 23.174], [3.857, 1.973, 20.484], [7.325, 2.324, 22.688], [5.503, 3.489, 20.983], [9.055, 9.819, 19.391], [9.08, 5.174, 24.698], [9.143, 8.742, 21.098], [7.33, 4.851, 22.882], [5.47, 8.644, 21.056], [7.421, 5.34, 19.336], [5.604, 9.846, 19.284], [6.884, 6.939, 12.656], [3.397, 0.122, 14.197], [4.617, 9.191, 14.483], [4.372, 7.418, 17.244], [10.135, 0.342, 16.224], [9.453, 6.236, 15.492], [3.709, 3.243, 14.447], [3.195, 6.242, 16.31], [1.323, 1.748, 13.969], [5.353, 1.683, 16.692], [0.332, 9.162, 15.941], [5.883, 6.729, 17.892], [1.338, 3.694, 14.191], [7.208, 1.903, 17.187], [0.564, 3.758, 12.402], [3.805, 8.42, 18.855], [1.818, 3.1, 16.247], [7.509, 0.374, 18.186], [8.838, 2.909, 17.652], [0.217, 2.116, 17.146], [9.189, 6.222, 20.665], [7.638, 5.815, 14.96], [6.584, 2.926, 18.761], [5.518, 7.363, 15.015]]}, "structure_after_r2SCAN": {"cell_angstrom": [10.5, 10.5, 30.0], "elements": "Si O O Si Si O O O O Si O O O Si O Si O Si O O O O Si O Si Si Si Si O O Si O O O Si Si Si Si O O O O Si O O O Si O O O O O O O O Si O O O O O O O O O Si O Si O Si O Si O O O Hf O O Hf O Hf Hf Hf O O Hf Hf O Hf O O O Hf O Hf O O O O O Hf Hf O O Hf O Hf O O O O O O Hf Hf O O Hf O O O O O Hf O Hf O O O Hf O Hf O O O Hf Hf O O Hf O O O O O In O O Ta Ta O Ta O O O O Ta O Ta Ta O O O O O In O O O O", "tags": "01111010111010101101110001110011001101001000010100111111110111100010000121221121212121122221121111212221221111211112212212112222221221121211212111111111111111111111111111", "positions_angstrom": [[6.169, 8.598, 8.682], [8.074, 1.193, 12.598], [9.829, 3.178, 9.954], [8.479, 0.064, 11.525], [8.459, 6.402, 12.15], [3.147, 6.063, 6.923], [3.086, 8.03, 14.46], [7.966, 6.501, 6.179], [5.635, 8.015, 10.122], [6.945, 1.368, 13.762], [2.157, 5.482, 13.754], [3.481, 0.656, 8.342], [5.307, 5.145, 13.563], [1.668, 5.991, 7.613], [4.942, 8.656, 12.596], [1.436, 3.488, 6.314], [0.68, 9.214, 13.979], [0.661, 9.148, 12.37], [7.749, 8.847, 8.873], [10.334, 4.489, 14.812], [5.014, 1.361, 10.33], [1.294, 7.788, 11.701], [9.06, 3.06, 6.659], [9.16, 4.525, 7.304], [2.323, 1.757, 8.53], [10.03, 4.295, 11.126], [4.803, 3.677, 13.171], [0.878, 7.112, 10.281], [2.502, 4.258, 5.3], [5.231, 5.897, 5.523], [8.93, 7.953, 9.475], [9.158, 8.075, 15.931], [0.892, 1.212, 9.052], [1.892, 6.64, 9.092], [6.163, 8.361, 11.626], [2.296, 0.875, 13.02], [6.396, 6.218, 6.666], [2.305, 6.672, 14.836], [6.425, 4.864, 7.604], [9.197, 1.808, 7.693], [6.156, 10.486, 14.12], [5.918, 7.503, 7.522], [6.14, 3.351, 7.027], [2.119, 2.193, 6.978], [5.834, 2.175, 8.096], [2.956, 2.851, 9.568], [3.899, 4.96, 5.95], [0.825, 7.015, 15.433], [10.445, 3.09, 5.719], [4.702, 3.563, 6.278], [3.638, 5.844, 18.606], [9.649, 9.566, 11.99], [0.15, 5.703, 10.592], [4.5, 3.793, 11.561], [8.369, 7.321, 10.836], [3.916, 2.473, 10.834], [8.574, 4.828, 11.734], [8.948, 0.721, 10.104], [7.493, 2.953, 6.144], [3.09, 1.835, 12.022], [7.153, 9.617, 11.458], [10.471, 8.39, 9.704], [1.665, 10.334, 11.957], [9.209, 6.753, 8.51], [0.376, 6.528, 6.692], [5.028, 0.92, 8.761], [5.907, 2.518, 13.307], [9.854, 1.72, 9.175], [5.696, 10.062, 8.261], [9.309, 6.097, 7.062], [1.32, 4.409, 7.673], [6.262, 6.29, 14.083], [7.259, 10.062, 22.48], [7.356, 8.596, 18.846], [2.005, 2.327, 24.246], [5.509, 3.698, 22.771], [3.562, 3.223, 18.476], [0.49, 5.872, 18.673], [3.761, 6.282, 23.873], [0.132, 8.624, 18.566], [2.009, 3.697, 22.773], [3.904, 3.088, 16.345], [9.008, 8.948, 22.773], [9.465, 6.829, 13.287], [5.511, 5.136, 24.297], [7.192, 2.153, 20.24], [0.31, 7.316, 20.167], [7.257, 7.536, 22.289], [0.261, 6.283, 23.873], [0.256, 7.535, 22.289], [9.008, 7.578, 24.246], [4.801, 9.219, 16.355], [2.011, 9.916, 18.81], [5.51, 10.387, 24.296], [2.045, 4.708, 19.154], [3.766, 0.461, 18.642], [5.429, 6.088, 20.409], [9.022, 3.414, 20.526], [2.006, 7.577, 24.248], [7.726, 1.916, 15.065], [2.008, 8.947, 22.775], [7.26, 6.283, 23.872], [3.753, 7.535, 22.29], [1.807, 9.53, 16.775], [0.259, 1.034, 23.871], [0.258, 10.061, 22.483], [0.238, 1.995, 20.187], [2.028, 8.705, 20.517], [5.677, 0.877, 20.266], [0.476, 3.336, 18.652], [0.255, 2.285, 22.287], [9.069, 5.546, 16.949], [5.215, 4.412, 16.694], [9.258, 4.74, 18.767], [7.208, 7.08, 20.188], [9.008, 10.386, 24.297], [3.752, 2.285, 22.287], [5.461, 4.723, 18.741], [0.26, 4.812, 22.484], [2.009, 10.386, 24.297], [1.991, 0.915, 20.337], [5.506, 2.328, 24.242], [2.047, 6.132, 20.607], [3.779, 7.246, 20.236], [2.011, 5.135, 24.298], [3.759, 1.034, 23.871], [9.006, 2.328, 24.242], [3.759, 4.811, 22.483], [5.506, 7.578, 24.245], [9.009, 3.699, 22.771], [8.852, 0.907, 20.184], [7.259, 1.034, 23.87], [3.758, 10.061, 22.483], [0.282, 0.687, 18.53], [2.045, 3.398, 20.678], [5.508, 8.949, 22.772], [3.808, 1.925, 20.128], [7.254, 2.287, 22.286], [5.411, 3.434, 20.609], [9.008, 9.788, 18.963], [9.01, 5.137, 24.297], [9.157, 8.751, 20.674], [7.26, 4.814, 22.481], [5.403, 8.608, 20.609], [7.341, 5.265, 19.063], [5.545, 9.804, 18.786], [6.844, 6.989, 12.575], [3.358, 0.188, 14.047], [4.614, 9.328, 14.41], [4.397, 7.357, 16.9], [9.938, 0.29, 16.036], [9.398, 6.253, 15.31], [3.587, 3.345, 14.227], [3.165, 6.09, 16.096], [1.247, 1.774, 13.84], [5.278, 1.696, 16.343], [0.26, 9.156, 15.796], [5.838, 6.767, 17.744], [1.33, 3.749, 14.036], [7.121, 1.938, 16.881], [0.528, 3.75, 12.269], [3.659, 8.363, 18.457], [1.762, 3.13, 16.035], [7.42, 0.373, 17.826], [8.759, 2.896, 17.415], [0.119, 2.103, 16.823], [9.114, 6.226, 20.311], [7.603, 5.735, 14.71], [6.481, 2.876, 18.458], [5.539, 7.407, 14.961]]}, "run_times": ["melt and quench of 2 cells with the learned potential PET-MAD, 64 runs (170 atoms): 2,376 to 5,275 s each on 4 vCPUs (AMD EPYC, Intel Xeon).", "r²SCAN relaxation, 128 runs (170 atoms): 103 to 959 s each on 16 vCPUs (AMD EPYC, Intel Xeon).", "HSE06 single point, 4 runs (170 atoms): 453 to 756 s each on 16 vCPUs (AMD EPYC, Intel Xeon)."]}